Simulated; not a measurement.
{"formula": "Sr2InSbO6", "space_group": "Fm-3m", "property": "spin–orbit splittings at the band edges", "method": {"name": "r²SCAN with spin–orbit coupling", "program": "dft", "known_error": "In our tests on 11 semiconductors with no atom heavier than tellurium, r²SCAN's split-off energies were typically 5% under the measured ones (in Carrier and Wei, arXiv:cond-mat/0403409), while its gaps are usually too narrow, and its spin splittings have had only one test against measurement (Sakano et al., arXiv:1205.3005)."}, "notes": ["The bands, and so the gap, were made self-consistent with spin–orbit coupling, with no atom moved.", "The crystal has an inversion, which with time reversal keeps every level twofold, so no band's spins are split.", "The remaining notes are on the crystal's structure and ground state.", "The gap of an oxide of Zn, Cd, In or tetravalent Sn in r²SCAN is often half the real one."], "caution": "The crystal's structure or ground state is in some doubt; see the notes after the results.", "values": {"r²SCAN_gap_without_the_coupling_eV": 2.24, "r²SCAN_gap_with_the_coupling_eV": 2.24, "valence_top_at": "Γ", "conduction_bottom_at": "Γ", "valence_split_off_energy_eV": 0.018, "valence_spin_splitting_meV": 0, "valence_spin_splitting_coefficient_α_eV_Å": 0, "conduction_spin_splitting_meV": 0, "conduction_spin_splitting_coefficient_α_eV_Å": 0}, "measured": ["Measured on InO6SbSr2 (P21/c): optical gap 4.0 eV (roughly, leaving aside a weak absorption at lower energies, at room temperature, by diffuse reflectance, on a powder)."], "structure": {"cell": {"a": 8.146}, "sites": [["Sr", "8c", 0.25, 0.25, 0.25], ["In", "4a", 0, 0, 0], ["Sb", "4b", 0.5, 0.5, 0.5], ["O", "24e", 0.259, 0, 0]], "relaxed_in": "r²SCAN", "starting_structure": "a calculated one from the Materials Project"}, "ground_state": {"method": "r²SCAN", "program": "dft", "energy_above_hull_meV_per_atom": 40, "magnetic_order": "none"}, "notes_on_the_results": {"notes": ["Without the coupling, the valence edge at Γ is a threefold level. With it, the edge there is fourfold, counting spins, and a twofold level lies 18 meV lower, which is the split-off energy.", "Without the coupling, the conduction edge isn't a threefold level that lies clear of the other bands, so it gets no split-off energy.", "The remaining notes are on the crystal's structure and ground state.", "The crystal lies 40 meV per atom above another structure of this formula, one from the Materials Project in space group P2_1/c."]}, "run_times": {"this_property": ["r²SCAN+SOC single point with band energies (10 atoms, 4×4×4 k-mesh, with a search for the band edges over many further k-points): 5 s on 16 vCPUs (AMD EPYC)."]}}